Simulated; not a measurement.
{"formula": "Bi2In2Te5", "space_group": "P-3m1", "property": "surface energy and work function", "of": {"face": "(1 0 -1 0)", "termination": "Te (out of BiTe2), with BiTe (out of BiTe2) at 1.25 Å and In2Te at 2.50 Å beneath it as cut"}, "method": {"name": "r²SCAN+rVV10 on a slab", "program": "dft", "known_error": "In our r²SCAN tests, work functions were 0.2 eV too low on average and up to 0.7 (37 faces of 16 crystals), and five elements' mean surface energies within 21% of measurement; compounds' are untested."}, "notes": ["The surface stress is rough: in our test on one face of a metal, it went from 0.8 to 1.9 N/m with the mesh and the thickness.", "Layers, chains or molecules can stay where the learned potential left them, with forces under the limit, so the outer atoms' moves are unsure.", "The cut isn't flat, but goes round some atoms.", "The cut breaks 7.7 In–Te (2.88 to 3.31 Å) and 5.1 Bi–Te (3.11 to 3.25 Å) bonds per nm², for the two new faces together.", "The slab is bare and stoichiometric. A learned potential (PET-OMat) chose its cut and starting positions, from which r²SCAN+rVV10 relaxed it, with its middle held. A reconstruction may have been missed, and no other thickness was tried.", "The values leave out spin–orbit coupling."], "values": {"surface_energy_J_per_m2": 0.46, "work_function_eV": 4.74, "tensile_surface_stress_averaged_over_directions_N_per_m": 0.4, "outer_atoms_move_out_from_slab_middle_A": {"Te": -0.48}}, "structure": {"cell": {"a": 4.334, "c": 17.967}, "sites": [["Bi", "2d", "1/3", "2/3", 0.1151], ["In", "2c", 0, 0, 0.3381], ["Te", "1a", 0, 0, 0], ["Te", "2d", "1/3", "2/3", 0.4174], ["Te", "2d", "1/3", "2/3", 0.7823]], "relaxed_in": "r²SCAN+rVV10", "starting_structure": "a calculated one from the Alexandria database", "slab": {"atoms": 27, "thickness_A": 11.3, "surface_cell": {"a": 4.33, "b": 17.97, "gamma": 90.0}}}, "ground_state": {"method": "r²SCAN+rVV10", "program": "dft", "energy_above_hull_meV_per_atom": 74, "magnetic_order": "none"}, "notes_on_the_results": {"notes": ["Another cut of this face gives 0.41 J/m²."]}, "run_times": {"this_property": ["The learned potential PET-OMat, first guess at the structure, which DFT may not use (9 atoms): 9 s on 4 vCPUs (AMD EPYC).", "The learned potential PET-OMat, screening and relaxations of candidate slabs, 3 runs (at most 112 atoms): from 78 s (1 face) to 4.4 min (14 faces) on 16 vCPUs, summing to 7.5 min.", "r²SCAN+rVV10 relaxation in a fixed cell, 5 runs (cell with vacuum): from 20 s (9 atoms, 81 k-points, 6 steps) to 5.3 min (54 atoms, 15 k-points, 8 steps) on 16 vCPUs (Intel Xeon), summing to 14 min.", "r²SCAN+rVV10 single point (9 atoms, 169 k-points, cell with vacuum): 23 s on 4 vCPUs (Intel Xeon).", "r²SCAN+rVV10 single point, 9 runs: from 6 s (9 atoms, 676 k-points) to 2.7 min (18 atoms, 504 k-points) on 16 vCPUs, summing to 12 min.", "Together these used 9.0 vCPU-hours.", "These runs were for 5 cuts of its faces together."]}}